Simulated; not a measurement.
{"formula": "SrSn2F6", "space_group": "C2/c", "property": "phonon spectrum", "method": {"name": "harmonic phonons by finite displacements in r²SCAN", "program": "Our DFT code for the forces and phonopy 4.13 for the dynamical matrices, with our own scripts for the force constants, their interpolation and the sums", "known_error": "In our tests of r²SCAN, 11 of 136 crystals with a measured structure had an imaginary mode, and in 7 crystals whose lowest mode was at 20i to 73i cm⁻¹, VASP's lay within 9 cm⁻¹ of it. Those tests had phonopy's usual interpolation, and not this one, which hasn't been tested against measurement. It's least sure for the softest sound waves, which it can make too stiff or too soft, above all in layers, chains or molecules."}, "notes": ["The force constants are from frozen waves at 6 distinct wavevectors, on a superlattice that is at least 13 Å across.", "The LO–TO splitting is from Born charges and ε∞ found by perturbation theory in our DFT code with r²SCAN.", "The optical frequencies at Γ are without the shift of the longitudinal modes.", "The zone's boundary is listed only where a wave doubles the cell.", "A negative frequency is an imaginary one.", "Wavevectors q are in the reciprocal axes of the conventional cell.", "The values leave out spin–orbit coupling.", "The remaining notes are on the crystal's structure and ground state.", "The gap of a halide in r²SCAN is typically 25 to 35% too narrow, by our tests."], "caution": "Some of these results are doubtful; see the notes after them.", "values": {"has_imaginary_modes": true, "most_imaginary_frequency_cm-1": -52, "most_imaginary_at": "q = (1, 0, 0)", "highest_frequency_cm-1": 500, "optical_frequencies_at_gamma_cm-1": [8, 38, 52, 60, 68, 69, 80, 81, 81, 87, 89, 90, 98, 103, 106, 118, 127, 135, 136, 145, 151, 160, 162, 176, 177, 183, 186, 198, 203, 204, 238, 239, 245, 254, 258, 264, 278, 291, 299, 340, 358, 367, 368, 382, 393, 398, 417, 419, 443, 460, 468], "highest_longitudinal_frequency_at_gamma_cm-1": 499, "frequencies_at_zone_boundary_cm-1": {"q = (1, 0, 0)": [-52, -37, -22, 40, 44, 52, 53, 63, 69, 84, 87, 90, 94, 100, 107, 110, 110, 115, 117, 123, 131, 135, 136, 154, 160, 166, 176, 180, 188, 192, 203, 209, 217, 226, 237, 250, 256, 258, 266, 285, 292, 298, 341, 359, 370, 370, 376, 398, 407, 413, 420, 445, 487, 489], "q = (1/2, 1/2, 0)": [-51, 22, 43, 46, 50, 56, 60, 66, 67, 74, 77, 84, 85, 92, 93, 105, 115, 116, 119, 126, 130, 135, 141, 150, 155, 160, 185, 186, 189, 193, 203, 206, 211, 233, 244, 251, 252, 264, 270, 274, 291, 298, 343, 354, 374, 384, 385, 402, 404, 417, 418, 440, 463, 500], "q = (1/2, 1/2, 1/2)": [-31, 7, 36, 45, 48, 50, 56, 63, 70, 73, 80, 81, 85, 91, 97, 103, 113, 114, 131, 135, 138, 142, 147, 154, 156, 162, 173, 179, 181, 194, 197, 208, 218, 232, 254, 259, 268, 272, 280, 281, 285, 292, 347, 355, 366, 374, 379, 395, 404, 417, 422, 464, 474, 481], "q = (0, 0, 1/2)": [14, 14, 24, 24, 42, 42, 54, 54, 75, 75, 88, 88, 95, 95, 97, 97, 112, 112, 134, 134, 144, 144, 150, 150, 156, 156, 183, 183, 186, 186, 202, 202, 219, 219, 255, 255, 271, 271, 274, 274, 294, 294, 354, 354, 375, 375, 395, 395, 416, 416, 436, 436, 472, 472], "q = (1, 0, 1/2)": [20, 20, 41, 41, 53, 53, 64, 64, 75, 75, 82, 82, 88, 88, 100, 100, 110, 110, 129, 129, 141, 141, 153, 153, 157, 157, 177, 177, 189, 189, 197, 197, 209, 209, 258, 258, 263, 263, 277, 277, 304, 304, 346, 346, 379, 379, 388, 388, 412, 412, 435, 435, 479, 479]}, "dispersion_cm-1": {"(ζ, 0, 0)": {"ζ = 0": [0, 0, 0, 8, 52, 60, 65, 68, 69, 80, 81, 87, 89, 90, 98, 103, 106, 114, 126, 135, 136, 144, 145, 151, 160, 162, 176, 177, 186, 186, 198, 203, 205, 239, 240, 245, 258, 259, 264, 278, 291, 299, 341, 358, 367, 382, 393, 398, 416, 417, 443, 457, 460, 468], "ζ = 1/2*": [-57, -14, 20, 46, 55, 57, 62, 71, 72, 76, 80, 81, 90, 97, 102, 109, 109, 114, 120, 128, 134, 143, 145, 153, 156, 158, 178, 182, 190, 191, 199, 203, 205, 234, 240, 248, 253, 258, 266, 282, 289, 305, 338, 361, 368, 385, 390, 399, 411, 416, 427, 431, 481, 482], "ζ = 2/3*": [-60, -18, 20, 44, 47, 53, 63, 65, 69, 81, 84, 85, 91, 97, 106, 107, 110, 116, 118, 130, 130, 138, 141, 155, 156, 161, 179, 179, 188, 193, 202, 204, 208, 231, 241, 246, 253, 261, 264, 283, 290, 303, 339, 362, 367, 382, 384, 398, 407, 415, 423, 435, 485, 486], "ζ = 1": [-52, -37, -22, 40, 44, 52, 53, 63, 69, 84, 87, 90, 94, 100, 107, 110, 110, 115, 117, 123, 131, 135, 136, 154, 160, 166, 176, 180, 188, 192, 203, 209, 217, 226, 237, 250, 256, 258, 266, 285, 292, 298, 341, 359, 370, 370, 376, 398, 407, 413, 420, 445, 487, 489]}, "(0, ζ, 0)": {"ζ = 0": [0, 0, 0, 8, 38, 60, 63, 68, 69, 80, 81, 81, 87, 89, 90, 98, 103, 109, 118, 127, 135, 139, 146, 151, 160, 162, 176, 183, 184, 198, 203, 204, 226, 238, 239, 245, 254, 261, 264, 278, 291, 301, 340, 367, 368, 368, 382, 398, 400, 417, 419, 460, 468, 499], "ζ = 1/2*": [-43, -15, 7, 39, 49, 49, 60, 62, 63, 78, 79, 87, 90, 91, 101, 102, 110, 115, 118, 129, 131, 134, 145, 146, 157, 163, 180, 182, 187, 196, 204, 212, 221, 229, 245, 252, 255, 259, 269, 276, 290, 296, 347, 351, 371, 372, 380, 397, 408, 413, 419, 455, 469, 498], "ζ = 1": [-52, -37, -22, 40, 44, 52, 53, 63, 69, 84, 87, 90, 94, 100, 107, 110, 110, 115, 117, 123, 131, 135, 136, 154, 160, 166, 176, 180, 188, 192, 203, 209, 217, 226, 237, 250, 256, 258, 266, 285, 292, 298, 341, 359, 370, 370, 376, 398, 407, 413, 420, 445, 487, 489]}, "(0, 0, ζ)": {"ζ = 0": [0, 0, 0, 8, 45, 52, 60, 68, 69, 80, 81, 82, 89, 90, 98, 103, 106, 112, 127, 135, 136, 142, 145, 151, 160, 162, 176, 177, 186, 198, 200, 203, 207, 239, 245, 253, 259, 264, 278, 290, 291, 299, 355, 358, 367, 382, 393, 398, 413, 417, 443, 447, 460, 468], "ζ = 1/4*": [-31, 9, 17, 29, 45, 53, 62, 65, 65, 75, 78, 83, 89, 92, 95, 110, 112, 115, 131, 132, 138, 147, 149, 152, 157, 161, 173, 180, 186, 193, 200, 200, 212, 236, 242, 260, 262, 271, 273, 285, 289, 299, 353, 357, 369, 380, 393, 397, 414, 417, 437, 443, 466, 470], "ζ = 1/2": [14, 14, 24, 24, 42, 42, 54, 54, 75, 75, 88, 88, 95, 95, 97, 97, 112, 112, 134, 134, 144, 144, 150, 150, 156, 156, 183, 183, 186, 186, 202, 202, 219, 219, 255, 255, 271, 271, 274, 274, 294, 294, 354, 354, 375, 375, 395, 395, 416, 416, 436, 436, 472, 472]}}, "density_of_states": {"bin_width_cm-1": 25, "percent_of_modes": [1, 5, 8, 10, 7, 9, 6, 8, 5, 3, 7, 5, 1, 2, 4, 5, 5, 2, 2, 2], "percent_imaginary": 2.7}, "mean_frequency_cm-1": null, "zero_point_energy_meV_per_atom": null, "vibrational_entropy_J_per_K_mol_atoms": null, "isochoric_heat_capacity_J_per_K_mol_atoms": null}, "structure": {"cell": {"a": 11.547, "b": 7.908, "c": 7.944, "beta": 124}, "sites": [["Sr", "4e", 0, 0.1356, 0.25], ["Sn", "8f", 0.1671, 0.4114, 0.7657], ["F", "8f", 0.0831, 0.3567, 0.1267], ["F", "8f", 0.1326, 0.0115, 0.5976], ["F", "8f", 0.2048, 0.3942, 0.5327]], "relaxed_in": "r²SCAN", "starting_structure": "a calculated one from the Alexandria database"}, "ground_state": {"method": "r²SCAN", "program": "our DFT code", "energy_above_hull_meV_per_atom": 18, "magnetic_order": "none"}, "notes_on_the_results": {"notes": ["For the interpolation, each force constant, apart from the dipoles' part, which is summed by Ewald's method, is shared among its pair's periodic images, with weights that fall as the seventh power of their distance, and the shares are then adjusted to meet Born and Huang's conditions of rotational invariance and zero stress. That leaves the modes at the superlattice's own wavevectors as they were calculated.", "There are imaginary modes at 3 of the 6 wavevectors that were calculated. The lowest calculated mode is 52i cm⁻¹ at the zone-boundary point q = (1, 0, 0). It has 57% of its kinetic energy on F and 41% on Sr. F moves furthest. So the crystal would distort at 0 K, unless zero-point motion prevents it. Heat can make such a structure stable, which harmonic phonons can't show.", "The sums over the modes don't count as values, since they need every mode to be real. With every imaginary mode, which is 2.7% of all, taken as a real one of the same size, the sums over the zone give a mean frequency of 205 cm⁻¹, a zero-point energy of 38.1 meV per atom, and at 298 K an entropy of 33.1 and a heat capacity of 22.5 J/(K·mol of atoms). The lowest gap in the spectrum runs from 314 to 336 cm⁻¹.", "The dispersion's lines are in the reciprocal axes of the conventional cell, and run from Γ up to the wave that doubles the primitive cell. A point with * is interpolated, which is least sure for the lowest branches, and can make a real mode imaginary, or an imaginary one real. At ζ = 0 the longitudinal modes have their shift for that direction. A mode with * that lies below the lowest calculated one may be the interpolation's own error.", "The remaining notes are on the crystal's structure and ground state.", "The crystal lies 18 meV per atom above another structure of this formula, one built by analogy in space group P-1."]}, "run_times": {"this_property": ["Our DFT code, r²SCAN single point, 29 runs (18 atoms, 32 k-points): 15 to 29 s each on 4 vCPUs (AMD EPYC), summing to 10 min.", "Our DFT code, r²SCAN single point, 96 runs (36 atoms, 16 k-points): 10 to 26 s each on 16 vCPUs (AMD EPYC), summing to 23 min.", "Our DFT code, r²SCAN DFPT permittivity and Born charges with their ground state (18 atoms, 36 k-points, further k-points of its own for the field's response): 14 s on 16 vCPUs (AMD EPYC).", "phonopy, phonon spectrum and thermal properties from given force constants (18 atoms): 8 s on 4 vCPUs (AMD EPYC).", "phonopy, phonon spectrum and thermal properties from given force constants (18 atoms): 50 s on 1 vCPU (Intel Xeon).", "phonopy, phonon density of states from given force constants (18 atoms): 18 s on 1 vCPU (Intel Xeon).", "phonopy, phonon dispersion from given force constants (18 atoms): 1 s on 1 vCPU (Intel Xeon).", "Together these used 7.0 vCPU-hours."]}}